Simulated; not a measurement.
{"material": "amorphous SiO₂/largely crystalline HfO₂ with an oxide layer of 75% Mg and 25% W", "family": "dipole layers between amorphous silica and largely crystalline hafnia", "design": {"dopant": "Mg", "codopant": "W", "share": 25}, "added_cations_1e14_per_cm2": {"Mg": 5.44, "W": 1.81}, "method": "Learned potentials made this structure. NEP89 quenched the two films, and PET-MAD relaxed them, and then, with every mass set to 25 u, melted the middle of the stack at 5000 K, held it at 3200 K for 4.5 ps, cooled it to 1400 K in 9 ps and then to 100 K, and relaxed it. r²SCAN at 500 eV (PAW, Γ point, dipole correction) then relaxed it for up to 12 steps, towards 0.12 eV/Å. Atoms tagged 0 stayed where the potentials put them, and those tagged 2 moved as one body. The undoped stacks' and crystalline oxides' values were calculated beforehand in the DFT code, with the same PAW files. A threshold shift is the vacuum step of a blank, which is the same stack with a layer of HfO₂, less this stack's.", "check_against_measurements": "This method missed its check: for six elements, differences between mean shifts were 0.32 V off, where 0.25 was allowed and predicting no change gives 0.44. That supports a large change's direction, and not its size. The other quantities are unchecked. No measured shift was compared for W.", "limits": "There is no silicon channel, gate metal or fixed charge, and the layer was put at the interface by hand. The potentials have no explicit long-range electrostatics. PET-MAD's energies favour large dipoles more than r²SCAN's do, so it probably exaggerates differences between layers. The slab's free faces can set its gap. The melt's height is fixed by an assumed volume for each oxide, which the added thickness mostly repeats.", "note": "This is one small glass. Its step scatters from glass to glass by 0.6 to 1.2 V, depending on the layer, so only the mean of many is a prediction. A state's shares are as the DFT code divides it among the atoms, and another division would give other shares.", "zero_of_the_shifts": "The blank only adds HfO₂ to HfO₂, which should shift nothing, yet its vacuum step lies 0.26 ± 0.05 V from that of the stack with no layer, for an unknown cause. So the zero of these shifts is unsure by about that much, and those from the blank were mostly more negative than the measured ones. This layer's mean shift is negative from the blank and positive from the stack with no layer, so the calculation doesn't show which way it moves a threshold.", "threshold_shift_of_all_cells_V": {"mean": -0.252, "standard_error": 0.067, "cells": 127, "mean_from_the_stack_with_no_layer": 0.016}, "left_out_of_the_mean_because": "the gap was under 0.2 eV", "r2SCAN": {"vacuum_step_hafnia_less_silica_eV": -3.953, "slab_gap_eV": 0.031, "highest_filled_state_shares": {"O": 0.96, "Si": 0.04, "Hf": 0.0, "W": 0.0, "Mg": 0.0}, "lowest_empty_state_shares": {"O": 0.39, "Si": 0.01, "Hf": 0.08, "W": 0.51, "Mg": 0.01}, "threshold_shift_V": 2.404, "largest_force_left_eV_per_angstrom": 0.075, "dopants": {"Mg": {"effective_coordination_number": 4.12, "oxygen_bond_angstrom": 2.032, "share_of_its_oxygens_on_Si": 0.58, "share_of_its_oxygens_on_Hf": 0.37}, "W": {"effective_coordination_number": 4.27, "oxygen_bond_angstrom": 1.825, "share_of_its_oxygens_on_Si": 0.3, "share_of_its_oxygens_on_Hf": 0.5}}, "Si_O_Si_bridges": 42, "oxygens_on_one_Si": 13, "O_O_bonds": 0}, "structure_from_the_learned_potentials": {"cell_angstrom": [10.5, 10.5, 29.0], "elements": "O O Si O O O O O O O Si O O O Si Si O O Si Si O O Si Si O O Si O Si Si O Si Si Si Si Si O Si Si O Si O Si O O O O O Si O O O O O O Si O O O O O O O Si O O Si O O O O O Hf O O Hf O O O O O Hf Hf Hf O Hf O O O O Hf O O O Hf O O Hf Hf O O O O O O O Hf O O O Hf Hf Hf O O O O O O O O Hf O O O Hf Hf Hf O Hf O Hf O O Hf O O O O Hf Hf Hf O O W Mg O O O O Mg O Mg Mg O O Mg O W O O Mg O O", "tags": "01011101001011010000100101111100011100000000010100001111011111011111100021121221221111222221221111221121121221112112212122112112122221121122122111111111111111111111", "positions_angstrom": [[8.918, 8.432, 8.516], [4.2, 8.372, 12.048], [9.775, 1.052, 7.282], [7.917, 10.365, 11.735], [8.608, 6.328, 10.41], [5.168, 0.261, 11.598], [4.837, 8.443, 8.114], [9.687, 8.571, 11.078], [6.283, 1.078, 8.73], [0.777, 1.049, 6.695], [8.753, 6.583, 14.965], [5.702, 6.305, 5.686], [2.631, 10.356, 12.53], [5.022, 6.686, 10.136], [7.134, 6.383, 6.558], [2.318, 0.173, 14.094], [3.78, 4.45, 5.431], [2.109, 9.531, 5.57], [1.842, 8.138, 6.412], [5.511, 2.351, 8.084], [5.616, 0.456, 16.322], [2.535, 3.349, 7.384], [4.111, 5.93, 6.081], [7.816, 3.256, 13.009], [6.579, 3.515, 7.861], [7.463, 2.816, 16.819], [0.19, 1.658, 10.153], [2.638, 6.399, 11.239], [9.557, 7.543, 9.809], [9.513, 9.952, 11.898], [4.159, 5.885, 7.705], [8.142, 3.76, 7.584], [2.794, 3.078, 8.954], [5.192, 10.244, 14.964], [1.444, 5.717, 10.318], [9.272, 4.411, 10.588], [8.94, 2.442, 6.983], [2.239, 0.499, 6.268], [9.228, 8.556, 6.925], [8.087, 7.658, 6.156], [5.133, 6.892, 8.548], [8.111, 5.044, 6.558], [3.501, 2.99, 6.12], [4.367, 2.756, 9.153], [4.866, 2.257, 6.61], [9.837, 2.846, 10.809], [2.849, 6.98, 5.762], [6.882, 4.065, 14.192], [3.508, 9.333, 8.443], [3.264, 0.193, 7.549], [6.653, 6.576, 8.1], [2.259, 8.384, 7.98], [9.205, 7.698, 16.084], [0.554, 6.872, 9.505], [4.743, 8.689, 15.171], [3.826, 9.855, 11.524], [0.204, 7.961, 6.468], [2.27, 4.545, 9.554], [6.795, 2.123, 12.482], [5.26, 6.178, 12.583], [8.278, 5.41, 16.018], [0.098, 0.526, 11.325], [8.663, 4.085, 9.094], [6.579, 0.524, 12.35], [3.347, 9.737, 9.997], [8.053, 4.387, 11.823], [4.187, 6.826, 11.536], [1.739, 2.035, 9.692], [0.214, 5.058, 11.159], [9.102, 10.183, 6.673], [2.8, 1.732, 5.337], [9.939, 0.973, 8.902], [10.403, 7.972, 23.236], [5.045, 10.347, 19.871], [10.443, 5.393, 18.061], [6.902, 2.724, 23.238], [1.686, 5.085, 19.988], [1.655, 4.018, 23.61], [3.402, 1.249, 21.849], [5.177, 7.848, 19.771], [10.401, 9.224, 21.652], [3.402, 2.723, 23.236], [4.997, 0.922, 18.098], [10.37, 9.172, 19.611], [10.491, 10.35, 18.008], [8.506, 6.32, 17.922], [8.653, 1.579, 23.663], [3.402, 6.5, 21.851], [6.904, 6.499, 21.85], [8.651, 9.268, 23.61], [8.653, 5.387, 22.138], [8.692, 10.24, 20.108], [10.403, 6.502, 21.847], [1.651, 1.577, 23.661], [1.589, 1.15, 18.395], [9.272, 0.62, 15.846], [3.232, 2.198, 17.707], [10.362, 3.791, 19.456], [3.403, 7.973, 23.238], [5.152, 1.577, 23.662], [0.052, 2.444, 17.856], [1.579, 6.921, 16.324], [10.402, 1.25, 21.85], [1.67, 2.609, 19.785], [6.8, 4.952, 17.994], [5.153, 6.827, 23.662], [5.187, 6.385, 18.304], [6.902, 9.223, 21.654], [10.402, 3.974, 21.656], [3.256, 10.164, 17.888], [7.023, 9.077, 19.467], [8.758, 1.299, 17.55], [6.904, 7.972, 23.237], [1.532, 7.873, 19.452], [2.656, 6.487, 13.872], [5.148, 4.018, 23.611], [8.649, 4.019, 23.612], [8.603, 2.605, 19.436], [6.903, 1.25, 21.85], [5.142, 5.099, 19.991], [8.655, 6.827, 23.663], [5.152, 0.137, 22.137], [6.838, 7.574, 17.956], [1.713, 10.386, 20.017], [3.402, 3.973, 21.652], [3.452, 3.664, 19.504], [6.983, 3.724, 19.618], [1.651, 0.137, 22.135], [5.558, 5.83, 16.054], [5.152, 5.387, 22.138], [5.152, 9.267, 23.611], [8.651, 0.138, 22.137], [6.902, 3.972, 21.654], [1.716, 9.482, 15.053], [3.439, 8.923, 19.542], [1.65, 9.268, 23.608], [8.937, 7.874, 19.176], [8.599, 5.158, 19.878], [3.403, 9.222, 21.653], [10.403, 2.723, 23.238], [1.808, 6.252, 18.323], [1.652, 5.388, 22.138], [1.651, 6.827, 23.662], [5.284, 2.605, 19.265], [1.431, 5.844, 14.872], [3.043, 8.628, 16.24], [4.951, 3.246, 15.891], [7.62, 6.912, 13.875], [3.43, 5.029, 18.052], [1.93, 4.219, 15.338], [10.105, 9.374, 15.361], [7.068, 0.213, 18.285], [7.244, 6.222, 11.919], [5.587, 7.03, 14.361], [6.337, 10.379, 13.847], [10.201, 6.096, 14.243], [3.054, 2.528, 15.555], [9.128, 2.854, 13.735], [6.459, 4.153, 15.956], [9.86, 9.93, 13.482], [3.52, 7.557, 17.883], [10.09, 1.356, 14.183], [1.541, 1.541, 14.474], [3.818, 0.638, 14.669]]}, "structure_after_r2SCAN": {"cell_angstrom": [10.5, 10.5, 29.0], "elements": "O O Si O O O O O O O Si O O O Si Si O O Si Si O O Si Si O O Si O Si Si O Si Si Si Si Si O Si Si O Si O Si O O O O O Si O O O O O O Si O O O O O O O Si O O Si O O O O O Hf O O Hf O O O O O Hf Hf Hf O Hf O O O O Hf O O O Hf O O Hf Hf O O O O O O O Hf O O O Hf Hf Hf O O O O O O O O Hf O O O Hf Hf Hf O Hf O Hf O O Hf O O O O Hf Hf Hf O O W Mg O O O O Mg O Mg Mg O O Mg O W O O Mg O O", "tags": "01011101001011010000100101111100011100000000010100001111011111011111100021121221221111222221221111221121121221112112212122112112122221121122122111111111111111111111", "positions_angstrom": [[8.918, 8.432, 8.516], [4.295, 8.337, 12.023], [9.775, 1.052, 7.282], [8.023, 10.141, 11.524], [8.656, 6.32, 10.355], [5.251, 0.197, 11.437], [4.837, 8.443, 8.114], [9.969, 8.504, 10.948], [6.283, 1.078, 8.73], [0.777, 1.049, 6.695], [8.891, 6.409, 14.694], [5.702, 6.305, 5.686], [2.724, 10.333, 12.439], [5.108, 6.658, 10.14], [7.134, 6.383, 6.558], [2.467, 0.061, 14.009], [3.78, 4.45, 5.431], [2.109, 9.531, 5.57], [1.842, 8.138, 6.412], [5.511, 2.351, 8.084], [5.93, 0.317, 16.056], [2.535, 3.349, 7.384], [4.111, 5.93, 6.081], [7.975, 3.117, 12.829], [6.579, 3.515, 7.861], [7.6, 2.632, 16.841], [0.218, 1.665, 10.125], [2.653, 6.481, 11.107], [9.618, 7.498, 9.713], [9.628, 9.835, 11.772], [4.159, 5.885, 7.705], [8.142, 3.76, 7.584], [2.794, 3.078, 8.954], [5.387, 10.086, 14.75], [1.463, 5.726, 10.236], [9.333, 4.446, 10.537], [8.94, 2.442, 6.983], [2.239, 0.499, 6.268], [9.228, 8.556, 6.925], [8.087, 7.658, 6.156], [5.133, 6.892, 8.548], [8.111, 5.044, 6.558], [3.501, 2.99, 6.12], [4.367, 2.756, 9.153], [4.866, 2.257, 6.61], [9.927, 2.893, 10.777], [2.849, 6.98, 5.762], [6.967, 3.807, 14.027], [3.508, 9.333, 8.443], [3.264, 0.193, 7.549], [6.653, 6.576, 8.1], [2.259, 8.384, 7.98], [9.342, 7.487, 15.866], [0.556, 6.759, 9.314], [4.94, 8.541, 15.013], [3.908, 9.804, 11.451], [0.204, 7.961, 6.468], [2.294, 4.525, 9.569], [7.019, 1.965, 12.239], [5.253, 6.062, 12.515], [8.456, 5.196, 15.73], [0.113, 0.572, 11.351], [8.663, 4.085, 9.094], [6.714, 0.386, 12.096], [3.306, 9.679, 9.99], [8.118, 4.358, 11.759], [4.204, 6.797, 11.497], [1.764, 2.014, 9.686], [0.26, 5.115, 11.15], [9.102, 10.183, 6.673], [2.8, 1.732, 5.337], [9.939, 0.973, 8.902], [10.65, 7.695, 22.92], [5.262, 10.118, 19.594], [10.664, 5.15, 17.768], [7.15, 2.447, 22.922], [1.921, 4.834, 19.691], [1.903, 3.74, 23.294], [3.65, 0.972, 21.533], [5.396, 7.624, 19.489], [10.648, 8.946, 21.336], [3.65, 2.446, 22.92], [5.237, 0.714, 17.812], [10.615, 8.924, 19.28], [10.771, 10.039, 17.643], [8.738, 6.114, 17.607], [8.9, 1.301, 23.346], [3.65, 6.223, 21.534], [7.151, 6.222, 21.534], [8.899, 8.99, 23.294], [8.9, 5.11, 21.822], [8.96, 10.011, 19.79], [10.651, 6.224, 21.53], [1.899, 1.299, 23.344], [1.799, 0.916, 18.076], [9.407, 0.489, 15.617], [3.442, 1.989, 17.474], [10.595, 3.544, 19.157], [3.65, 7.696, 22.921], [5.4, 1.3, 23.346], [0.25, 2.187, 17.591], [1.689, 6.782, 16.09], [10.65, 0.973, 21.534], [1.889, 2.354, 19.499], [7.032, 4.804, 17.741], [5.401, 6.55, 23.346], [5.401, 6.172, 18.02], [7.149, 8.945, 21.338], [10.649, 3.697, 21.34], [3.518, 9.946, 17.588], [7.264, 8.814, 19.169], [8.913, 1.1, 17.316], [7.152, 7.695, 22.921], [1.762, 7.622, 19.173], [2.776, 6.41, 13.654], [5.396, 3.74, 23.295], [8.897, 3.742, 23.296], [8.875, 2.348, 19.264], [7.15, 0.973, 21.534], [5.372, 4.854, 19.692], [8.902, 6.549, 23.346], [5.4, -0.141, 21.821], [7.06, 7.367, 17.681], [1.943, 10.15, 19.704], [3.65, 3.696, 21.336], [3.676, 3.417, 19.186], [7.241, 3.46, 19.26], [1.899, -0.14, 21.819], [5.717, 5.657, 15.864], [5.4, 5.11, 21.822], [5.399, 8.99, 23.294], [8.899, -0.139, 21.821], [7.15, 3.695, 21.338], [1.868, 9.341, 14.914], [3.668, 8.697, 19.228], [1.898, 8.99, 23.292], [9.17, 7.636, 18.893], [8.838, 4.901, 19.595], [3.65, 8.944, 21.337], [10.65, 2.446, 22.922], [2.026, 6.014, 18.022], [1.899, 5.11, 21.822], [1.899, 6.55, 23.346], [5.507, 2.366, 19.02], [1.56, 5.714, 14.622], [3.222, 8.447, 16.001], [5.119, 3.057, 15.78], [7.718, 6.767, 13.671], [3.642, 4.802, 17.761], [2.109, 4.116, 15.125], [10.263, 9.228, 15.211], [7.27, -0.057, 18.039], [7.162, 6.116, 11.676], [5.756, 6.891, 14.223], [6.474, 10.221, 13.592], [10.336, 5.967, 13.984], [3.246, 2.443, 15.337], [9.274, 2.753, 13.603], [6.632, 3.977, 15.786], [9.956, 9.75, 13.354], [3.726, 7.328, 17.602], [10.251, 1.217, 13.919], [1.688, 1.413, 14.428], [3.984, 0.474, 14.569]]}, "run_times": ["melt and quench of 2 cells with the learned potential PET-MAD, 64 runs (164 atoms): 1,999 to 5,488 s each on 4 vCPUs (AMD EPYC, Intel Xeon).", "r²SCAN relaxation, 128 runs (164 atoms): 104 to 896 s each on 16 vCPUs (AMD EPYC, Intel Xeon).", "HSE06 single point, 4 runs (164 atoms): 408 to 715 s each on 16 vCPUs (AMD EPYC, Intel Xeon)."]}